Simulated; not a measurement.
{"formula": "BaLaAuSe3", "space_group": "Cmcm", "property": "large polarons", "method": {"name": "r²SCAN+rVV10, by Fröhlich's model and Feynman's solution of it, from the band masses, the Born charges and the vibrations at Γ, with the response to a field in r²SCAN", "program": "dft", "known_error": "In our tests on six simple semiconductors and halides, the electrons' coupling lay within 20% of the value that follows from measurements in five (listed by Devreese, arXiv:cond-mat/0004497) and was half of it in CuCl (whose measured phonon we took from memory), and holes, edges of d or f bands and compounds of Pb, Bi or Po weren't tested."}, "notes": ["Spin–orbit coupling is left out. Where an edge is made of the levels of Au or Se, other than s levels, it can change that carrier's mass severalfold, and the other values change with the mass.", "Masses are in electron masses, at the polar phonons' energy from each band edge, and α is the Fröhlich coupling. The model leaves out short-range forces, which can trap a carrier whatever its α.", "Here k is in the reciprocal vectors of the cell that is given.", "The remaining notes are on the crystal's structure and ground state.", "The gap in r²SCAN+rVV10 is typically 20 to 30% too narrow, by our tests."], "caution": "Some of these results are doubtful; see the notes after them.", "values": {"electron_frohlich_coupling": null, "electron_polaron_binding_meV": null, "electron_polaron_mass_m_e": null, "hole_frohlich_coupling": null, "hole_polaron_binding_meV": null, "hole_polaron_mass_m_e": null, "mean_longitudinal_polar_phonon_meV": null}, "structure": {"cell": {"a": 4.333, "b": 14.15, "c": 11.041}, "sites": [["Ba", "4c", 0, 0.2496, 0.25], ["La", "4a", 0, 0, 0], ["Au", "4c", 0, 0.5336, 0.25], ["Se", "4c", 0, 0.9194, 0.25], ["Se", "8f", 0, 0.3569, 0.5598]], "relaxed_in": "r²SCAN+rVV10", "starting_structure": "a calculated one from the Open Quantum Materials Database"}, "ground_state": {"method": "r²SCAN+rVV10", "program": "dft", "energy_above_hull_meV_per_atom": 9, "magnetic_order": "none"}, "notes_on_the_results": {"notes": ["A polar vibration is so soft that the coupling depends on small errors in the forces. The lowest polar one lies at 21 cm⁻¹, and its kinetic energy is 68% Au, 17% Se and 11% La. Adding (2.5 meV)² to the square of each vibration's energy changes the coupling by more than our limit of 8%.", "ε∞ is 7.15 and ε₀ is 16.4, and 1/ε∞ − 1/ε₀, as a mean over directions, is 0.0784. The longitudinal polar modes that screen most lie between 13 and 24 meV. Of all this, only ε∞ counts as a value.", "Electrons, at a point near k = (0, 0.83, 0): the conductivity mass is 0.85, and α uses ⟨√m⟩² = 0.91. Summed over the polar modes, α is 2.06, and with a mean phonon of 19 meV the length √(ħ/2mω) is 14.9 Å. The polaron is bound by 40.2 meV, and its mass is 1.3. By direction and band, the masses run from about 0.53 to 1.6 or more, so one mass stands for them only roughly. None of these numbers for the electrons counts as a value, since they rest on that soft vibration, and since in r²SCAN+rVV10 another valley at Γ, or a flat stretch of the band, lies within 0.05 eV of their edge, and the model leaves that out.", "Holes, at Γ: the conductivity mass is 0.48, and α uses ⟨√m⟩² = 0.59. Summed over the polar modes, α is 1.65, and with a mean phonon of 19 meV the length √(ħ/2mω) is 18.4 Å. The polaron is bound by 32.2 meV, and its mass is 0.73. With the band's anisotropy, the coupling is taken to add to the polaron's mass as α = 2.14 would in a round band. By direction and band, the masses run from about 0.21 to 1.1 or more, so one mass stands for them only roughly. None of these numbers for the holes counts as a value, since they rest on that soft vibration."]}, "run_times": {"this_property": ["r²SCAN+rVV10 finite-difference Γ-point phonons with their ground state (12 atoms, 81 k-points): 2.1 min on 16 vCPUs (AMD EPYC).", "r²SCAN DFPT permittivity and Born charges with their ground state (12 atoms, 81 k-points, further k-points of its own for the field's response): 73 s on 16 vCPUs (AMD EPYC).", "r²SCAN+rVV10 single point with band energies, 2 runs (12 atoms, 24 k-points): 14 s (bands at 56 k-points) and 15 s (bands at 99 k-points) on 16 vCPUs (AMD EPYC).", "r²SCAN+rVV10 single point with band energies, 3 runs (12 atoms, 24 k-points): from 12 s (bands at 1 k-point) to 13 s (bands at 4 k-points) on 4 vCPUs (AMD EPYC), summing to 37 s.", "Together these used 63 vCPU-minutes."]}}